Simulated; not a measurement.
{"formula": "HgGeSe", "space_group": "Pmn2_1", "property": "lattice thermal conductivity", "of": {"temperature_K": 300}, "method": {"name": "harmonic phonons by finite displacements in r²SCAN+rVV10", "program": "Our DFT code for the forces and phonopy 4.13 for the interpolation, with our own scripts for the force constants and sums", "known_error": "In our tests of r²SCAN, 11 of 136 crystals with a measured structure had an imaginary mode, and in 7 crystals whose lowest mode was at 20i to 73i cm⁻¹, VASP's lay within 9 cm⁻¹ of it."}, "notes": ["Wavevectors q are in the reciprocal axes of the conventional cell.", "The values leave out spin–orbit coupling."], "caution": "The crystal's structure or ground state is in some doubt; see the notes after the results.", "structure": {"cell": {"a": 3.644, "b": 7.457, "c": 5.806}, "sites": [["Hg", "2a", 0, 0.0284, 0], ["Ge", "2a", 0, 0.6318, 0.353], ["Se", "2a", 0, 0.6026, 0.7954]], "relaxed_in": "r²SCAN+rVV10", "starting_structure": "a calculated one from the Alexandria database"}, "values": {"conductivity_W_per_m_K": null}, "ground_state": {"method": "r²SCAN+rVV10", "program": "our DFT code", "energy_above_hull_meV_per_atom": 83, "magnetic_order": "none"}, "notes_on_the_results": {"notes": ["No conductivity was calculated, since the Boltzmann equation needs every phonon to be real.", "There are imaginary modes at 1 of the 8 wavevectors that were calculated. The lowest calculated mode is 10i cm⁻¹ at q = (0, 1/2, 0). It has 42% of its kinetic energy on Hg, 30% on Se and 28% on Ge, and moves the atoms mostly along a. So the crystal would probably distort at 0 K, unless zero-point motion prevents it. Heat can make such a structure stable, which harmonic phonons can't show.", "The remaining notes are on the crystal's structure and ground state.", "The crystal's relaxation moved far from the starting structure.", "Another structure of this formula, one from Alexandria in space group P2_1/m, lies 12 meV per atom below the crystal.", "In r²SCAN+rVV10, a gap as narrow as this crystal's is often half the real one, or less."]}, "run_times": {"this_property": ["Our DFT code, r²SCAN+rVV10 single point (6 atoms, 384 k-points): 31 s on 4 vCPUs (AMD EPYC).", "Our DFT code, r²SCAN+rVV10 single point, 53 runs: from 17 s (6 atoms, 384 k-points) to 61 s (12 atoms, 192 k-points) on 16 vCPUs (AMD EPYC), summing to 28 min.", "Our DFT code, r²SCAN DFPT permittivity and Born charges with their ground state (6 atoms, 144 k-points, 576-point k-mesh for the density and further k-points of its own for the field's response): 54 s on 16 vCPUs (AMD EPYC).", "phonopy, phonon spectrum and thermal properties from given force constants (6 atoms): 2 s on 4 vCPUs (AMD EPYC).", "phonopy, phonon density of states from given force constants (6 atoms): 2 s on 4 vCPUs (AMD EPYC).", "Together these used 7.8 vCPU-hours."]}}